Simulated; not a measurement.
{"formula": "AlPO4", "space_group": "P2_1", "property": "piezoelectric response", "method": {"name": "r²SCAN, from the Berry phases and stresses of strained cells, the Born charges and the vibrations at Γ, at 0 K", "program": "dft", "known_error": "In our tests of r²SCAN on three crystals like wurtzite, d₃₃ was 2 to 20% from the measured one, and a soft crystal's coefficients, or those whose electrons' and atoms' parts largely cancel, can be much further off."}, "notes": ["The coefficients are the independent ones of one domain, in Voigt's notation, with x along a and y in the plane of a and b. e is for a held strain, and d for a free crystal. Both change sign in the inverted crystal.", "The remaining notes are on the crystal's structure and ground state.", "A real form can lie above another if it is made at high pressure or temperature. DFT can also misrank two forms, as r²SCAN puts rutile above anatase, and hcp Co above bcc.", "The gap in r²SCAN is typically 20 to 30% too narrow, by our tests."], "caution": "The crystal's structure or ground state is in some doubt; see the notes after the results.", "structure": {"cell": {"a": 4.982, "b": 8.299, "c": 5.09, "beta": 119.03}, "sites": [["Al", "2a", 0.0743, 0, 0.3319], ["P", "2a", 0.2536, 0.6258, 0.3234], ["O", "2a", 0.0687, 0.5162, 0.418], ["O", "2a", 0.1501, 0.7994, 0.308], ["O", "2a", 0.203, 0.5718, 1.0158], ["O", "2a", 0.4049, 0.1149, 0.4502]], "relaxed_in": "r²SCAN", "starting_structure": "a calculated one from the Materials Project"}, "values": {"largest_longitudinal_e_C_per_m2": 0.14, "largest_longitudinal_d_pC_per_N": 2.5, "largest_shear_d_pC_per_N": 6.7, "size_of_hydrostatic_d_pC_per_N": 1.1, "largest_longitudinal_g_mV_m_per_N": 72.0, "largest_thickness_coupling_k2_percent": 1.0, "largest_shear_thickness_coupling_k2_percent": 2.4, "largest_clamped_film_e31f_C_per_m2": 0.17, "largest_harvesting_figure_GPa": 0.82, "e_C_per_m2": {"e14": 0.01, "e16": 0.05, "e21": 0.14, "e22": -0.14, "e23": 0.03, "e25": -0.03, "e34": 0.1, "e36": 0.1}, "d_pC_per_N": {"d14": 0.5, "d16": 2.5, "d21": 2.0, "d22": -2.2, "d23": 1.4, "d25": -2.1, "d34": 4.4, "d36": 5.8}, "elastic_constants_GPa": {"C11": 49.8, "C12": -18.7, "C13": -1.9, "C22": 53.6, "C23": 21.1, "C33": 59.4, "C44": 24.1, "C55": 11.0, "C66": 18.1, "C15": -1.9, "C25": 3.4, "C35": 1.6, "C46": -1.5}}, "ground_state": {"method": "r²SCAN", "program": "dft", "energy_above_hull_meV_per_atom": 10, "magnetic_order": "none"}, "notes_on_the_results": {"notes": ["The longitudinal e is largest in size along b, at −0.14 C/m². Of that, −0.03 comes from the electrons with the atoms held, and −0.11 from the atoms' shifts, to which the vibration at 458 cm⁻¹ (57% O and 34% Al, by kinetic energy) gives −0.38.", "A plate's most nearly longitudinal thickness vibration has a coupling k² of up to 1.0%, with the plate's normal along b. Along it, the static permittivity with the cell held is 3.8, and the stiffness against stretching is 54 GPa. A shear thickness vibration's k² is up to 2.4%, with the normal along (x, y, z) = (0.61, 0.00, 0.79). Its motion is along (x, y, z) = (0.00, 1.00, 0.00), with an e of 0.13 C/m² in size and a stiffness at zero field of 20.4 GPa. The static permittivity along that normal is 3.8.", "In a film that its substrate holds in the plane, the transverse coefficient e₃₁,f, which is the charge on its faces for a stretch in the plane, is up to 0.17 C/m² in size, with the film's normal along (x, y, z) = (0.00, 0.53, 0.85). With that normal, e₃₁,f is −0.17 C/m² for a stretch along (x, y, z) = (−0.29, 0.81, −0.51), against +0.11 for one across that. Of the −0.17, +0.03 comes from the electrons with the atoms held, and −0.20 from the atoms' shifts, to which the vibration at 406 cm⁻¹ (71% O and 29% Al, by kinetic energy) gives −0.17. The harvesting figure e₃₁,f²/ε is up to 0.82 GPa, with the normal along (x, y, z) = (0.00, 0.53, 0.85), where the film's relative permittivity is 3.8.", "In size, the largest longitudinal d is 2.5 pC/N, along (x, y, z) = (0.51, 0.51, 0.69). The largest voltage coefficient g of a plate with electrodes on its faces, which is d over the free crystal's permittivity, both along its normal, is 72.0 mV m/N, along (x, y, z) = (0.51, 0.51, 0.69). The largest shear coefficient of any cut is 6.7 pC/N in size, with the field along (x, y, z) = (0.60, 0.00, 0.80), and the shear in a plane that contains the field. The hydrostatic coefficient, which is the polarisation that an equal pressure on all sides gives, is 1.1 pC/N in size. For a field along the polar axis, in whichever sense gives the larger result, the least of the three principal strain coefficients is −2.2 pC/N.", "The remaining notes are on the crystal's structure and ground state.", "The crystal lies 10 meV per atom above another structure of this formula, a measured one (COD 9010367) in space group P3_121."]}, "run_times": {"this_property": ["r²SCAN DFPT Γ-point phonons, permittivity and Born charges with their ground state (12 atoms, 48 k-points, further k-points of its own for the field's response): 69 s on 16 vCPUs (Intel Xeon).", "r²SCAN single point with Berry-phase polarisation, 9 runs (12 atoms, 75 k-points): 15 to 20 s each on 4 vCPUs (Intel Xeon), summing to 2.5 min.", "Together these used 29 vCPU-minutes."]}}